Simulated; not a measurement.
{"material": "amorphous Cu₆₉Hf₃₁", "nominal_atomic_percent": {"Cu": 69.0, "Hf": 31.0}, "how_its_cells_were_made": "The learned potential PET-MAD-S 1.6 cooled 6 melts of about 100 atoms (starting temperature 1700 to 2000 K) at 14 to 16 K/ps, with its pressure corrected to DFT's, to 45% of their starting temperature, and then to 300 K in a few ps. VASP, in r²SCAN at one k-point, without spin, then relaxed each glass's atoms and volume at 0 K. So fast a quench leaves more disorder than a real glass has, and the composition may really crystallise or unmix.", "cells": 6, "density": {"method": "The volume that VASP's r²SCAN gave after the learned potential's quench.", "known_error": "Against 31 measured amorphous metals it was 3% high on average, and its root-mean-square error in a change was 9%.", "g_per_cm3": 11.2}, "resistivity": {"method": "Calculated by the Kubo–Greenwood formula, in r²SCAN without spin, by our plane-wave PAW DFT code, at 500 eV on a shifted 3×3×3 mesh. The formula's delta function is broadened to a half-width of 0.1 eV at 1/e of its height. The cells' conductivities are averaged over the axes and then over the cells. The structure is VASP's relaxed one, with no thermal motion, so the temperature enters only by the Fermi function. Spin–orbit coupling, localisation beyond the cell, and a real sample's impurities, voids and surfaces are left out.", "known_error": "It narrowly missed our bar on 93 measured amorphous metals with under 40% of Mn, Fe and Co. It was about 10% low on average, and the root-mean-square error of the logarithm was 26% (32% among films), against 53% for one constant. By a split made afterwards, the 71 that are based on transition metals give 21% against 28%, with 83% of clearly different pairs in the right order, where our bar is 85%. All ten that measure over 300 µΩ cm came out at 0.4 to 0.7 of that. Only one of the 93 held nitrogen, and none was a boride or phosphide of an early transition metal.", "numerical_tests": "In tests on other cells, a 4×4×4 mesh moved seven resistivities by −2 to +7%. In PBEsol, 200 atoms moved three glasses' by about 1%, and raised a better conductor's by 19%. Our own sum on VASP's matrix elements agreed within 3% in three cells, in r²SCAN and PBEsol.", "cautions": ["Some of these results are doubtful; see the notes after them."], "at_300_k_microohm_cm": 165.0, "its_standard_error_over_the_cells": 4.0, "by_cell_microohm_cm": {"1": 183.0, "2": 168.0, "3": 159.0, "4": 163.0, "5": 164.0, "6": 157.0}, "at_other_broadenings_microohm_cm": {"0.05 eV": 182.0, "0.2 eV": 159.0, "0.4 eV": 155.0}, "notes_on_the_results": {"cautions": ["In cell 1, the program found no broadening at which the conductivity is level at 300 K.", "Among the checked alloys that were calculated at 100 to 200 µΩ cm, one constant did as well as this method (22%), so a small difference from another such alloy may not be real."]}}, "thermal_conductivity": {"method": "The electrons' part is from the same Kubo–Greenwood sums, in r²SCAN without spin, by our plane-wave PAW DFT code. The vibrations' part is by the harmonic theory of Allen and Feldman, in r²SCAN without spin, by our plane-wave PAW DFT code. That relaxed the atoms of cells 1 and 2 again, and found the force constants by perturbation theory, at 500 eV and Γ with the levels smeared by 0.2 eV. They were interpolated to 4×4×4 wavevectors, and the theory's delta function was given a standard deviation of 0.47 to 0.48 meV. The structure is frozen at every temperature. Anharmonicity and the long free paths of sound waves are left out.", "known_error": "It failed our check on 17 totals from laboratories, with a root-mean-square error of the logarithm of 44%, against 42% for a guess from one resistivity for all. Without one paper's three Fe–Sn films, whose values are indirect, those are 27 and 39%. By a split made afterwards, the seven non-magnetic ones, all bulk glasses of Zr or Pd, give 9 and 15%, but are too few to judge by. The electrons' part has the resistivity's error. In five non-magnetic glasses the vibrations' part was 0.4 to 0.8 of what the measured total leaves after the Wiedemann–Franz law. Only room temperature was compared.", "cautions": ["Some of these results are doubtful; see the notes after them."], "total_at_300_k_w_per_m_k": 4.9, "electrons_part_at_300_k_w_per_m_k": 4.4, "their_lorenz_number_v2_per_k2": 2.42e-08, "vibrations_part_at_300_k_w_per_m_k": 0.5, "total_by_temperature_w_per_m_k": {"100 K": 1.89, "150 K": 2.67, "200 K": 3.41, "250 K": 4.15, "300 K": 4.9, "400 K": 6.4, "500 K": 7.93, "600 K": 9.5}, "notes_on_the_results": {"cautions": ["In cell 1, some interpolated modes away from Γ are imaginary, and are left out."]}}, "thermopower": {"method": "The same Kubo–Greenwood sums, in r²SCAN without spin, by our plane-wave PAW DFT code.", "known_error": "It isn't converged in the mesh or the broadening, and halving or doubling that flipped its sign in about a third of 270 alloys. In three papers' nine glasses, eight of them based on Ca or Ga, its sign was right, and its root-mean-square error was 4 µV/K, against 6 for guessing zero. It didn't follow their changes with composition.", "at_300_k_microvolt_per_k": 1.5, "its_standard_error_over_the_cells": 1.0, "at_other_broadenings_microvolt_per_k": {"0.05 eV": 2.9, "0.2 eV": 2.1}}, "density_of_states": {"method": "Our sums over the same levels, in r²SCAN without spin, by our plane-wave PAW DFT code, each broadened by exp(−x²/s²) with s = 0.15 eV, and counting both spins.", "known_error": "It wasn't checked against measurements. A measured Sommerfeld coefficient is larger than the bare one, by the electrons' coupling to vibrations and spins.", "at_the_fermi_level_per_ev_and_atom": 0.56, "bare_sommerfeld_coefficient_mj_per_k2_and_mole_of_atoms": 1.3, "by_depth_below_the_fermi_level_per_ev_and_atom": {"0.5 eV": 0.59, "1 eV": 0.54, "1.5 eV": 0.51, "2 eV": 0.59, "2.5 eV": 1.99, "3 eV": 2.92, "3.5 eV": 2.78, "4 eV": 2.92, "4.5 eV": 1.94, "5 eV": 1.23, "5.5 eV": 0.45, "6 eV": 0.25, "6.5 eV": 0.21, "7 eV": 0.15, "7.5 eV": 0.1, "8 eV": 0.1}}, "thermodynamics": {"method": "Our harmonic sums over the modes of cells 1 and 2, in r²SCAN without spin, by our plane-wave PAW DFT code, at constant volume and with no part for electrons or spins.", "known_error": "They weren't checked against measurements. They leave out anharmonicity, expansion, the glass transition and the configurational entropy.", "heat_capacity_j_per_g_k": {"100 K": 0.175, "150 K": 0.211, "200 K": 0.227, "250 K": 0.235, "300 K": 0.24, "400 K": 0.245, "500 K": 0.247, "600 K": 0.249}, "vibrational_entropy_at_300_k_j_per_k_and_mole_of_atoms": 37.5, "zero_point_energy_mev_per_atom": 27.0}, "run_times": ["r²SCAN ground state and Kubo–Greenwood sums in our DFT code, 6 runs (99 to 101 atoms): 337 to 442 s each on 16 vCPUs (AMD EPYC).", "r²SCAN relaxation, perturbation theory and Allen–Feldman sums in our DFT code, 2 runs (99 to 101 atoms): 1,316 to 1,369 s each on 16 vCPUs (AMD EPYC)."]}